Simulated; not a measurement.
{"formula": "Mg2In2Te5", "space_group": "P-3m1", "property": "lattice thermal conductivity", "of": {"temperature_K": 600}, "method": {"name": "the phonons' Boltzmann equation with three-phonon, four-phonon and isotope scattering, and wave-like tunnelling between branches, on forces from r²SCAN+rVV10", "program": "The DFT code, phono3py 4.13 and FourPhonon 1.3, with our own scripts for the force constants", "known_error": "In our tests near 300 K, some in PBEsol, crystals that were too anharmonic for this method or had imaginary modes came out at 0.3 to 4 times the measured value."}, "notes": ["The crystal is taken as perfectly ordered, and any mixing of its elements on one kind of site, as in a solid solution, would usually lower the conductivity, and greatly if their masses differ widely.", "An element's sites are numbered in the order in which the structure lists them.", "Wavevectors q are in the reciprocal axes of the conventional cell.", "The values leave out spin–orbit coupling.", "The remaining notes are on the crystal's structure and ground state.", "Without spin–orbit coupling, a narrow gap in r²SCAN+rVV10 of a compound of Sb, Te, Hg or Tl can be too wide as well as too narrow.", "With spin–orbit coupling a gap in r²SCAN+rVV10 is usually too narrow, so it needn't be nearer the real one than the gap without."], "caution": "Some of these results are doubtful; see the notes after them.", "values": {"conductivity_W_per_m_K": null}, "structure": {"cell": {"a": 4.343, "c": 17.788}, "sites": [["Mg", "2d", "1/3", "2/3", 0.0967], ["In", "2d", "1/3", "2/3", 0.6706], ["Te", "1a", 0, 0, 0], ["Te", "2d", "1/3", "2/3", 0.4049], ["Te", "2d", "1/3", "2/3", 0.8228]], "relaxed_in": "r²SCAN+rVV10", "starting_structure": "a calculated one, made by putting other elements into a structure from the Materials Project or the Crystallography Open Database and relaxing it with the learned potential PET-OMat"}, "ground_state": {"method": "r²SCAN+rVV10", "program": "dft", "energy_above_hull_meV_per_atom": 20, "magnetic_order": "none"}, "notes_on_the_results": {"notes": ["The conductivity isn't settled, since in displacements as large as thermal motion's at 600 K the cubic forces are 32.0% of the harmonic ones, and we trust force constants of the lattice at rest only up to 30%. The fitted force constants give no imaginary phonon.", "Its phonons' widths are on average 12.6% of their frequencies, where we trust this perturbation theory only up to 8%. The solution itself came to 0.81 W/(m K), as a mean over directions. That and the figures below may be far off, and count as no values. In our tests, crystals that were too anharmonic mostly came out at 0.4 to 0.9 times their measured conductivities, but CuI at 4 times. The force constants were fitted to the forces in 100 randomly displaced supercells, with Born charges found by perturbation theory with r²SCAN.", "By direction, the solution came to 1.02 W/(m K) in the plane of a and b, and 0.38 along c. The lowest isn't settled, since much of it is tunnelling between modes, which this method overestimates across weakly bound layers or chains.", "The heat capacity is 1.27 MJ/(m³ K). In displacements as large as classical thermal motion's, the cubic forces are 32% of the harmonic ones. The strongest bonds set that figure, which says little of a loosely held atom. Over all the modes, most of which carry little heat, the phonons' widths are on average 12.6% of their frequencies. Four-phonon collisions make 26% of the scattering of those that carry the heat.", "Half of the heat is carried by phonons below 31 cm⁻¹, and nine tenths below 65, in a spectrum that reaches 254 and whose widest gap runs from 103 to 116. Half is carried by free paths of over 8.9 nm, in modes that hold 1.4% of the heat capacity. Half is carried by phonons that are faster than 1.5 km/s, and half by those that live longer than 5.7 ps. These medians follow whichever modes still carry the heat, so more scattering can raise them.", "By frequency, in steps of 10 cm⁻¹ from zero, the shares of the heat are 9, 23, 15, 14, 13, 11, 6, 2 and 1%, with 4% above 90. By branch, counted from the lowest at each wavevector, the first 6 carry 14, 21, 17, 10, 8 and 6%, and the other 21 together 23%.", "These are the 8 modes with the largest shares of the heat on this mesh of 867 wavevectors, each with its number of equivalent wavevectors, its frequency, speed and lifetime, and their joint share: branch 3 at q = (1/17, 0, 0), ×6, 18 cm⁻¹, 3.3 km/s, 26 ps, 6.8%; branch 2 at q = (1/17, 0, 0), ×6, 9 cm⁻¹, 1.7 km/s, 56 ps, 4.0%; branch 1 at q = (1/17, 0, 0), ×6, 7 cm⁻¹, 1.5 km/s, 63 ps, 3.7%; branch 2 at q = (0, 1/17, 1/3), ×6, 15 cm⁻¹, 1.5 km/s, 38 ps, 2.3%; branch 2 at q = (1/17, 0, 1/3), ×6, 15 cm⁻¹, 1.6 km/s, 33 ps, 2.2%; branch 4 at q = (0, 1/17, 1/3), ×6, 21 cm⁻¹, 2.2 km/s, 16 ps, 2.1%; branch 2 at q = (1/17, 1/17, 1/3), ×12, 20 cm⁻¹, 1.7 km/s, 17 ps, 2.0%; branch 2 at q = (1/17, 1/17, 0), ×6, 17 cm⁻¹, 1.9 km/s, 24 ps, 1.8%. The modes nearest Γ also stand for the longer waves that the mesh misses, so their shares, and those of the lowest frequencies, depend on the mesh. The four-phonon rates are sampled at random, so the lifetime and share of a mode that is scattered mostly that way can be far off.", "It would be 35% higher without four-phonon scattering, the same with one isotope of each element, and 2% lower by relaxation times, which treat every collision as resisting the flow. Tunnelling between modes gives 18% of it, or 0.14 W/(m K), which is left out of the shares of the heat above. Our own correction for the longest sound waves, which phono3py's mesh samples poorly, gives 9% of the conductivity. In grains of 100 nm, whose walls scatter every phonon, it is 0.68 W/(m K), or 84% as much. That includes 0.14 W/(m K) of tunnelling, which was calculated again with the walls' scattering added to the modes' widths. Of the heat in those grains, tunnelling aside, half is carried below 37 cm⁻¹ and nine tenths below 69, and the lowest three branches carry 46%. Tunnelling isn't calculated again for the mean values without four-phonon scattering and with one isotope of each element, but is held at 0.14 W/(m K).", "By the fitted force constants, the lowest optical mode at Γ is 23 cm⁻¹, moving the atoms mostly perpendicular to c, with 52% of its kinetic energy on Te (49% on Te2) and 48% on In; and the lowest mode of the waves that double the cell, at A, is 12 cm⁻¹, moving the atoms mostly perpendicular to c, with 76% of its kinetic energy on Te (42% on Te3 and 17% on Te1) and 15% on In. Under 40 cm⁻¹ the fit can be off by tens of cm⁻¹, and can hide a weak instability. A mode can be low because its atoms are heavy, so these shares needn't show which atom is held most loosely.", "At 600 K its phonons are strongly damped. Heat then also shifts their frequencies, which is left out, and can change the value by a third or more.", "A separate calculation of its harmonic spectrum, by frozen waves, found no imaginary mode at its own wavevectors.", "The remaining notes are on the crystal's structure and ground state.", "The crystal's relaxation moved far from the starting structure."]}, "run_times": {"this_property": ["Drawing of randomly displaced supercells: 1 s on 4 vCPUs (AMD EPYC).", "r²SCAN+rVV10 single point, 100 runs: from 7 s (45 atoms, 4 k-points) to 39 s (45 atoms, 24 k-points) on 16 vCPUs (AMD EPYC), summing to 19 min.", "r²SCAN+rVV10 single point, 4 runs (36 atoms, 4 k-points): 12 to 19 s each on 4 vCPUs (AMD EPYC), summing to 67 s.", "r²SCAN DFPT permittivity and Born charges with their ground state (9 atoms, 98 k-points, 300-point k-mesh for the density and further k-points of its own for the field's response): 89 s on 16 vCPUs (AMD EPYC).", "phono3py and FourPhonon, phonon Boltzmann transport with three-phonon scattering and randomly sampled four-phonon processes, after a fit of force constants to given forces (9 atoms, 867 three-phonon q-points): 3.1 min on 16 vCPUs (AMD EPYC).", "Together these used 6.2 vCPU-hours."]}}